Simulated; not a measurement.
{"material": "amorphous La₀.₈Mg₀.₂O₁.₀₂N₀.₂₅ on GaN", "family": "amorphous insulators on GaN and silicon carbide", "design": {"channel": "GaN", "host": "La", "guest": "Mg", "share": 0.2, "nitrogen": 0.2}, "what": "one periodic stack of amorphous La₀.₈Mg₀.₂O₁.₀₂N₀.₂₅ and GaN(0001), with two interfaces", "formula": "Ga120La36Mg9H18N134O51", "method": "Quenched from the melt with the learned potential PET-MAD, and partly relaxed in r²SCAN with the channel's inner planes held. The barriers use this stack's line-up, HSE06 edges for the channel, and dielectric-dependent PBE0 edges for the vibrating glass. The channel is two mirrored halves, whose backs are capped with hydrogen and face each other across a gap.", "check_against_measurements": {"summary": "Barriers for holes were compared with 18 photoemission values from three groups, mostly of simple oxides on GaN. A change of insulator within one group's values was 0.63 eV off, against 1.03 eV for predicting no change, but among the metal oxides alone it was hardly better than predicting no change. Barriers for electrons failed the same check (1.6 eV off, no better than no change), and oxynitrides, the interface's own dipole and the other properties are unchecked.", "properties": {"barrier for holes": {"bar": "missed, with an error in a change of 0.63 eV, where 0.5 was allowed and predicting no change gives 1.03", "least_change_taken_as_resolved": "0.65 eV"}}, "failed": {"barrier for electrons": "an error in a change of 1.63 eV, against a bar of 0.50 and 1.60 for predicting no change"}}, "known_limit": "Against 12 measured cases on GaN and SiC, ten of this method's conduction edges were within about 0.8 eV, as often high as low. MgO's was about 3 eV too low, and that of an oxide of Al and Ti 1.5 eV too high. So a change in the barrier for electrons between insulators was no better than predicting none.", "caveats": ["By our own rule, a cell is partly crystallised if its cations' strongest Bragg peak is over half a perfect crystal's. Glassy ones have 0.15 to 0.4 of it, and some lie between.", "The hybrid's gaps of these glasses can miss those of real films by about 2 eV either way. Silica's is 9.9 eV against a measured 8.9 (Afanas'ev and Stesmans, 2000), and MgO's barriers on GaN are 2.3 eV for holes and 0.1 for electrons, against a measured 1.2 and 2.8 (Supardan and colleagues, 2019)."], "against_photoemission": "This very pair wasn't compared. In the check's La₂O₃ on GaN, the barrier for holes is 0.97 eV below one group's measured value. Nitrogen moves the valence edge, and this design may miss by another amount.", "quench_ps": 13.8, "partly_crystallised": false, "strongest_bragg_peak_of_the_cations": 0.251, "barriers_ev": {"electrons": 0.457, "holes": -0.157}, "r2scan_gap_at_one_k_point_ev": 0.02, "largest_force_left_ev_angstrom": 0.406, "structure_from_learned_potential": {"lattice_angstrom": [[9.567, 5.524, 0.0], [-9.567, 5.524, 0.0], [0.0, 0.0, 49.041]], "sites_fractional": [["Ga", 0.9795, 0.4819, 0.5693], ["Ga", 0.1682, 0.8402, 0.5738], ["Ga", 0.0014, 0.0051, 0.5653], ["Ga", 0.1575, 0.324, 0.5705], ["Ga", 0.3239, 0.6617, 0.5726], ["Ga", 0.3448, 0.1759, 0.5746], ["Ga", 0.5053, 0.5102, 0.5742], ["Ga", 0.6655, 0.8472, 0.5756], ["Ga", 0.4954, 0.9994, 0.5715], ["Ga", 0.6852, 0.3321, 0.5694], ["Ga", 0.8316, 0.6643, 0.573], ["Ga", 0.8368, 0.1868, 0.5702], ["N", 0.1543, 0.662, 0.5612], ["N", 0.3315, 0.0041, 0.5596], ["N", 0.1748, 0.1666, 0.5588], ["N", 0.3311, 0.4959, 0.5608], ["N", 0.4929, 0.8297, 0.5599], ["N", 0.5132, 0.3426, 0.5613], ["N", 0.6702, 0.679, 0.5613], ["N", 0.8356, 0.0116, 0.5604], ["N", 0.6606, 0.158, 0.5565], ["N", 0.8323, 0.5072, 0.5559], ["N", 0.9982, 0.8344, 0.5604], ["N", 0.0037, 0.3357, 0.5554], ["Ga", 0.1653, 0.6662, 0.5196], ["Ga", 0.3332, 0.0009, 0.5194], ["Ga", 0.1699, 0.1681, 0.5182], ["Ga", 0.3338, 0.5001, 0.5196], ["Ga", 0.4994, 0.8329, 0.5196], ["Ga", 0.5019, 0.335, 0.5199], ["Ga", 0.6671, 0.6684, 0.5202], ["Ga", 0.8312, 0.0007, 0.5188], ["Ga", 0.6651, 0.1649, 0.5175], ["Ga", 0.8331, 0.5013, 0.5172], ["Ga", 0.9998, 0.8313, 0.5188], ["Ga", 0.0006, 0.3336, 0.5168], ["N", 0.0, 0.5, 0.5061], ["N", 0.1667, 0.8333, 0.5061], ["N", 0.0, 0.0, 0.5061], ["N", 0.1667, 0.3333, 0.5061], ["N", 0.3333, 0.6667, 0.5061], ["N", 0.3333, 0.1667, 0.5061], ["N", 0.5, 0.5, 0.5061], ["N", 0.6667, 0.8333, 0.5061], ["N", 0.5, 0.0, 0.5061], ["N", 0.6667, 0.3333, 0.5061], ["N", 0.8333, 0.6667, 0.5061], ["N", 0.8333, 0.1667, 0.5061], ["Ga", 0.0, 0.5, 0.4662], ["Ga", 0.1667, 0.8333, 0.4662], ["Ga", 0.0, 0.0, 0.4662], ["Ga", 0.1667, 0.3333, 0.4662], ["Ga", 0.3333, 0.6667, 0.4662], ["Ga", 0.3333, 0.1667, 0.4662], ["Ga", 0.5, 0.5, 0.4662], ["Ga", 0.6667, 0.8333, 0.4662], ["Ga", 0.5, 0.0, 0.4662], ["Ga", 0.6667, 0.3333, 0.4662], ["Ga", 0.8333, 0.6667, 0.4662], ["Ga", 0.8333, 0.1667, 0.4662], ["N", 0.1667, 0.6667, 0.4532], ["N", 0.3333, 1.0, 0.4532], ["N", 0.1667, 0.1667, 0.4532], ["N", 0.3333, 0.5, 0.4532], ["N", 0.5, 0.8333, 0.4532], ["N", 0.5, 0.3333, 0.4532], ["N", 0.6667, 0.6667, 0.4532], ["N", 0.8333, 1.0, 0.4532], ["N", 0.6667, 0.1667, 0.4532], ["N", 0.8333, 0.5, 0.4532], ["N", 0.0, 0.8333, 0.4532], ["N", 1.0, 0.3333, 0.4532], ["Ga", 0.1667, 0.6667, 0.4133], ["Ga", 0.3333, 1.0, 0.4133], ["Ga", 0.1667, 0.1667, 0.4133], ["Ga", 0.3333, 0.5, 0.4133], ["Ga", 0.5, 0.8333, 0.4133], ["Ga", 0.5, 0.3333, 0.4133], ["Ga", 0.6667, 0.6667, 0.4133], ["Ga", 0.8333, 1.0, 0.4133], ["Ga", 0.6667, 0.1667, 0.4133], ["Ga", 0.8333, 0.5, 0.4133], ["Ga", 0.0, 0.8333, 0.4133], ["Ga", 1.0, 0.3333, 0.4133], ["N", 0.0, 0.5, 0.4002], ["N", 0.1667, 0.8333, 0.4002], ["N", 0.0, 0.0, 0.4002], ["N", 0.1667, 0.3333, 0.4002], ["N", 0.3333, 0.6667, 0.4002], ["N", 0.3333, 0.1667, 0.4002], ["N", 0.5, 0.5, 0.4002], ["N", 0.6667, 0.8333, 0.4002], ["N", 0.5, 0.0, 0.4002], ["N", 0.6667, 0.3333, 0.4002], ["N", 0.8333, 0.6667, 0.4002], ["N", 0.8333, 0.1667, 0.4002], ["Ga", 0.0, 0.5, 0.3603], ["Ga", 0.1667, 0.8333, 0.3603], ["Ga", 0.0, 0.0, 0.3603], ["Ga", 0.1667, 0.3333, 0.3603], ["Ga", 0.3333, 0.6667, 0.3603], ["Ga", 0.3333, 0.1667, 0.3603], ["Ga", 0.5, 0.5, 0.3603], ["Ga", 0.6667, 0.8333, 0.3603], ["Ga", 0.5, 0.0, 0.3603], ["Ga", 0.6667, 0.3333, 0.3603], ["Ga", 0.8333, 0.6667, 0.3603], ["Ga", 0.8333, 0.1667, 0.3603], ["N", 0.1667, 0.6667, 0.3472], ["N", 0.3333, 1.0, 0.3472], ["N", 0.1667, 0.1667, 0.3472], ["N", 0.3333, 0.5, 0.3472], ["N", 0.5, 0.8333, 0.3472], ["N", 0.5, 0.3333, 0.3472], ["N", 0.6667, 0.6667, 0.3472], ["N", 0.8333, 1.0, 0.3472], ["N", 0.6667, 0.1667, 0.3472], ["N", 0.8333, 0.5, 0.3472], ["N", 0.0, 0.8333, 0.3472], ["N", 1.0, 0.3333, 0.3472], ["H", 0.3333, 1.0, 0.3264], ["H", 0.1667, 0.1667, 0.3264], ["H", 0.3333, 0.5, 0.3264], ["H", 0.5, 0.8333, 0.3264], ["H", 0.6667, 0.6667, 0.3264], ["H", 0.6667, 0.1667, 0.3264], ["H", 0.8333, 0.5, 0.3264], ["H", 0.0, 0.8333, 0.3264], ["H", 1.0, 0.3333, 0.3264], ["Ga", 0.0072, 0.5021, 1.0], ["Ga", 0.1668, 0.8322, 0.9986], ["Ga", 0.0041, 0.0217, 0.0021], ["Ga", 0.154, 0.3166, 0.0013], ["Ga", 0.3356, 0.6649, 0.997], ["Ga", 0.3357, 0.1626, 0.9995], ["Ga", 0.492, 0.4891, 0.0001], ["Ga", 0.6635, 0.8312, 0.0102], ["Ga", 0.5149, 0.0055, 0.9993], ["Ga", 0.675, 0.3365, 0.998], ["Ga", 0.8329, 0.6805, 0.0009], ["Ga", 0.855, 0.1703, 0.9995], ["N", 0.172, 0.6695, 0.012], ["N", 0.3401, 0.9971, 0.0114], ["N", 0.178, 0.1683, 0.0157], ["N", 0.3255, 0.493, 0.0114], ["N", 0.497, 0.8319, 0.0138], ["N", 0.5053, 0.3292, 0.0123], ["N", 0.658, 0.6603, 0.0143], ["N", 0.83, 0.9974, 0.0153], ["N", 0.6827, 0.1737, 0.0116], ["N", 0.8385, 0.5098, 0.0108], ["N", 0.005, 0.8467, 0.0121], ["N", 0.0027, 0.3395, 0.0153], ["Ga", 0.1676, 0.667, 0.0523], ["Ga", 0.3339, 0.9996, 0.0521], ["Ga", 0.1692, 0.1676, 0.0545], ["Ga", 0.3318, 0.4994, 0.0522], ["Ga", 0.4961, 0.833, 0.054], ["Ga", 0.5005, 0.332, 0.0526], ["Ga", 0.6656, 0.6632, 0.0546], ["Ga", 0.835, 0.0021, 0.0552], ["Ga", 0.6693, 0.1682, 0.0523], ["Ga", 0.834, 0.5004, 0.0522], ["Ga", 0.0019, 0.8356, 0.0527], ["Ga", 0.0004, 0.3346, 0.0541], ["N", 0.0, 0.5, 0.066], ["N", 0.1667, 0.8333, 0.066], ["N", 0.0, 0.0, 0.066], ["N", 0.1667, 0.3333, 0.066], ["N", 0.3333, 0.6667, 0.066], ["N", 0.3333, 0.1667, 0.066], ["N", 0.5, 0.5, 0.066], ["N", 0.6667, 0.8333, 0.066], ["N", 0.5, 0.0, 0.066], ["N", 0.6667, 0.3333, 0.066], ["N", 0.8333, 0.6667, 0.066], ["N", 0.8333, 0.1667, 0.066], ["Ga", 0.0, 0.5, 0.1059], ["Ga", 0.1667, 0.8333, 0.1059], ["Ga", 0.0, 0.0, 0.1059], ["Ga", 0.1667, 0.3333, 0.1059], ["Ga", 0.3333, 0.6667, 0.1059], ["Ga", 0.3333, 0.1667, 0.1059], ["Ga", 0.5, 0.5, 0.1059], ["Ga", 0.6667, 0.8333, 0.1059], ["Ga", 0.5, 0.0, 0.1059], ["Ga", 0.6667, 0.3333, 0.1059], ["Ga", 0.8333, 0.6667, 0.1059], ["Ga", 0.8333, 0.1667, 0.1059], ["N", 0.1667, 0.6667, 0.119], ["N", 0.3333, 1.0, 0.119], ["N", 0.1667, 0.1667, 0.119], ["N", 0.3333, 0.5, 0.119], ["N", 0.5, 0.8333, 0.119], ["N", 0.5, 0.3333, 0.119], ["N", 0.6667, 0.6667, 0.119], ["N", 0.8333, 1.0, 0.119], ["N", 0.6667, 0.1667, 0.119], ["N", 0.8333, 0.5, 0.119], ["N", 0.0, 0.8333, 0.119], ["N", 1.0, 0.3333, 0.119], ["Ga", 0.1667, 0.6667, 0.1589], ["Ga", 0.3333, 1.0, 0.1589], ["Ga", 0.1667, 0.1667, 0.1589], ["Ga", 0.3333, 0.5, 0.1589], ["Ga", 0.5, 0.8333, 0.1589], ["Ga", 0.5, 0.3333, 0.1589], ["Ga", 0.6667, 0.6667, 0.1589], ["Ga", 0.8333, 1.0, 0.1589], ["Ga", 0.6667, 0.1667, 0.1589], ["Ga", 0.8333, 0.5, 0.1589], ["Ga", 0.0, 0.8333, 0.1589], ["Ga", 1.0, 0.3333, 0.1589], ["N", 0.0, 0.5, 0.1719], ["N", 0.1667, 0.8333, 0.1719], ["N", 0.0, 0.0, 0.1719], ["N", 0.1667, 0.3333, 0.1719], ["N", 0.3333, 0.6667, 0.1719], ["N", 0.3333, 0.1667, 0.1719], ["N", 0.5, 0.5, 0.1719], ["N", 0.6667, 0.8333, 0.1719], ["N", 0.5, 0.0, 0.1719], ["N", 0.6667, 0.3333, 0.1719], ["N", 0.8333, 0.6667, 0.1719], ["N", 0.8333, 0.1667, 0.1719], ["Ga", 0.0, 0.5, 0.2118], ["Ga", 0.1667, 0.8333, 0.2118], ["Ga", 0.0, 0.0, 0.2118], ["Ga", 0.1667, 0.3333, 0.2118], ["Ga", 0.3333, 0.6667, 0.2118], ["Ga", 0.3333, 0.1667, 0.2118], ["Ga", 0.5, 0.5, 0.2118], ["Ga", 0.6667, 0.8333, 0.2118], ["Ga", 0.5, 0.0, 0.2118], ["Ga", 0.6667, 0.3333, 0.2118], ["Ga", 0.8333, 0.6667, 0.2118], ["Ga", 0.8333, 0.1667, 0.2118], ["N", 0.1667, 0.6667, 0.2249], ["N", 0.3333, 1.0, 0.2249], ["N", 0.1667, 0.1667, 0.2249], ["N", 0.3333, 0.5, 0.2249], ["N", 0.5, 0.8333, 0.2249], ["N", 0.5, 0.3333, 0.2249], ["N", 0.6667, 0.6667, 0.2249], ["N", 0.8333, 1.0, 0.2249], ["N", 0.6667, 0.1667, 0.2249], ["N", 0.8333, 0.5, 0.2249], ["N", 0.0, 0.8333, 0.2249], ["N", 1.0, 0.3333, 0.2249], ["H", 0.3333, 1.0, 0.2457], ["H", 0.1667, 0.1667, 0.2457], ["H", 0.3333, 0.5, 0.2457], ["H", 0.5, 0.8333, 0.2457], ["H", 0.6667, 0.6667, 0.2457], ["H", 0.6667, 0.1667, 0.2457], ["H", 0.8333, 0.5, 0.2457], ["H", 0.0, 0.8333, 0.2457], ["H", 1.0, 0.3333, 0.2457], ["O", 0.5414, 0.1312, 0.9095], ["Mg", 0.6806, 0.1667, 0.9396], ["Mg", 0.3517, 0.4067, 0.8054], ["La", 0.3295, 0.9398, 0.803], ["La", 0.3447, 0.0256, 0.6414], ["La", 0.6152, 0.3936, 0.6273], ["O", 0.3093, 0.5137, 0.8351], ["O", 0.9851, 0.6314, 0.671], ["La", 0.59, 0.7135, 0.8133], ["La", 0.1445, 0.3993, 0.7451], ["La", 0.0554, 0.6218, 0.6274], ["O", 0.5873, 0.2072, 0.6571], ["O", 0.3776, 0.6902, 0.9603], ["O", 0.8582, 0.2342, 0.9188], ["N", 0.8244, 0.3319, 0.599], ["Mg", 0.7383, 0.5469, 0.8818], ["O", 0.8398, 0.1466, 0.6749], ["O", 0.8394, 0.6736, 0.7409], ["N", 0.5652, 0.502, 0.7957], ["La", 0.4608, 0.5048, 0.6927], ["La", 0.0712, 0.7645, 0.8824], ["N", 0.0084, 0.1684, 0.9733], ["N", 0.6703, 0.8903, 0.6137], ["La", 0.6208, 0.9372, 0.6929], ["La", 0.4376, 0.4771, 0.873], ["La", 0.2622, 0.4315, 0.6307], ["O", 0.9786, 0.0505, 0.8442], ["O", 0.4904, 0.4804, 0.9628], ["O", 0.7191, 0.3032, 0.7189], ["O", 0.8448, 0.6987, 0.8542], ["N", 0.4353, 0.9354, 0.7281], ["O", 0.1541, 0.8973, 0.8397], ["La", 0.9517, 0.7309, 0.8137], ["La", 0.4895, 0.8625, 0.8688], ["La", 0.075, 0.9674, 0.9419], ["O", 0.4974, 0.0115, 0.6096], ["O", 0.4682, 0.3307, 0.72], ["N", 0.4195, 0.8697, 0.6633], ["La", 0.9187, 0.4012, 0.6874], ["La", 0.3645, 0.1201, 0.8718], ["O", 0.3107, 0.1497, 0.962], ["O", 0.4746, 0.1399, 0.7773], ["O", 0.0576, 0.5294, 0.7229], ["N", 0.9068, 0.2936, 0.8367], ["N", 0.0917, 0.939, 0.7823], ["La", 0.7384, 0.7549, 0.6362], ["Mg", 0.2438, 0.601, 0.8078], ["O", 0.7548, 0.372, 0.783], ["O", 0.0957, 0.2738, 0.6059], ["La", 0.0714, 0.3451, 0.9357], ["O", 0.2225, 0.9886, 0.9076], ["O", 0.4756, 0.0572, 0.8404], ["O", 0.9336, 0.2455, 0.7697], ["Mg", 0.5857, 0.3001, 0.6923], ["La", 0.1094, 0.2953, 0.8534], ["O", 0.4215, 0.7862, 0.8034], ["La", 0.8954, 0.7498, 0.6942], ["O", 0.9332, 0.9181, 0.6611], ["O", 0.5599, 0.0113, 0.963], ["N", 0.1356, 0.9187, 0.7048], ["La", 0.0621, 0.1231, 0.6828], ["La", 0.6834, 0.1621, 0.7557], ["Mg", 0.13, 0.0513, 0.8219], ["O", 0.2966, 0.5076, 0.7785], ["La", 0.569, 0.3066, 0.8187], ["O", 0.0983, 0.4709, 0.6557], ["O", 0.3006, 0.6522, 0.6105], ["O", 0.7191, 0.0279, 0.8637], ["La", 0.6517, 0.4637, 0.7545], ["La", 0.8881, 0.5793, 0.942], ["Mg", 0.927, 0.3908, 0.8002], ["O", 0.6823, 0.337, 0.9589], ["O", 0.6463, 0.4813, 0.6714], ["O", 0.7067, 0.9537, 0.7389], ["La", 0.9187, 0.0132, 0.7633], ["O", 0.1418, 0.8126, 0.9604], ["N", 0.9227, 0.8082, 0.9106], ["O", 0.8317, 0.6259, 0.6106], ["O", 0.5759, 0.8338, 0.9097], ["O", 0.3613, 0.6095, 0.7193], ["O", 0.0151, 0.4833, 0.9622], ["O", 0.5144, 0.5264, 0.6132], ["O", 0.3806, 0.2085, 0.612], ["La", 0.7303, 0.1256, 0.6313], ["O", 0.885, 0.5151, 0.8967], ["O", 0.8185, 0.7186, 0.9648], ["N", 0.5749, 0.3584, 0.8668], ["O", 0.7657, 0.9335, 0.8002], ["La", 0.2454, 0.7573, 0.6966], ["O", 0.5866, 0.7123, 0.8583], ["La", 0.6013, 0.7044, 0.9426], ["La", 0.4844, 0.3108, 0.9349], ["La", 0.2814, 0.0771, 0.7382], ["Mg", 0.8243, 0.0809, 0.8293], ["O", 0.1063, 0.1749, 0.7306], ["La", 0.0656, 0.7119, 0.7535], ["Mg", 0.4599, 0.8234, 0.6252], ["O", 0.2191, 0.3431, 0.898], ["O", 0.1742, 0.8495, 0.6119], ["O", 0.6016, 0.5484, 0.91], ["O", 0.2737, 0.3126, 0.67], ["O", 0.2833, 0.7736, 0.8924], ["N", 0.3001, 0.2404, 0.8322], ["La", 0.3649, 0.8733, 0.9353], ["La", 0.8116, 0.8778, 0.8786], ["N", 0.0714, 0.6165, 0.7973], ["La", 0.466, 0.7661, 0.7542], ["La", 0.759, 0.2595, 0.8774], ["N", 0.311, 0.8539, 0.7456], ["O", 0.6423, 0.742, 0.6815]]}, "structure_after_r2scan": {"lattice_angstrom": [[9.567, 5.524, 0.0], [-9.567, 5.524, 0.0], [0.0, 0.0, 49.041]], "sites_fractional": [["Ga", 0.9936, 0.4952, 0.5695], ["Ga", 0.1664, 0.8385, 0.5732], ["Ga", 0.9986, 0.0032, 0.5701], ["Ga", 0.153, 0.3218, 0.5706], ["Ga", 0.3231, 0.6592, 0.5719], ["Ga", 0.3426, 0.1731, 0.5745], ["Ga", 0.5016, 0.505, 0.5745], ["Ga", 0.6638, 0.8436, 0.5756], ["Ga", 0.4936, 0.9967, 0.5715], ["Ga", 0.6828, 0.3268, 0.5702], ["Ga", 0.8291, 0.6594, 0.5734], ["Ga", 0.8304, 0.1864, 0.5716], ["N", 0.1625, 0.6695, 0.5589], ["N", 0.3304, 0.003, 0.5594], ["N", 0.1716, 0.1643, 0.5593], ["N", 0.3284, 0.4924, 0.5604], ["N", 0.4925, 0.8277, 0.5596], ["N", 0.5118, 0.3402, 0.5612], ["N", 0.6672, 0.674, 0.5613], ["N", 0.8335, 0.0116, 0.561], ["N", 0.6564, 0.1544, 0.5558], ["N", 0.8326, 0.5018, 0.5568], ["N", 0.995, 0.8316, 0.5604], ["N", 0.9982, 0.3349, 0.5563], ["Ga", 0.1665, 0.6676, 0.5191], ["Ga", 0.3332, 0.0007, 0.5196], ["Ga", 0.1683, 0.1664, 0.5191], ["Ga", 0.3333, 0.4992, 0.5198], ["Ga", 0.4996, 0.8329, 0.5198], ["Ga", 0.5019, 0.3347, 0.5203], ["Ga", 0.6668, 0.668, 0.5206], ["Ga", 0.8322, 0.0014, 0.5199], ["Ga", 0.6651, 0.1648, 0.5175], ["Ga", 0.8331, 0.5008, 0.518], ["Ga", 0.9993, 0.8322, 0.5196], ["Ga", 0.9997, 0.3333, 0.5176], ["N", 0.0, 0.5, 0.5061], ["N", 0.1667, 0.8333, 0.5061], ["N", 0.0, 0.0, 0.5061], ["N", 0.1667, 0.3333, 0.5061], ["N", 0.3333, 0.6667, 0.5061], ["N", 0.3333, 0.1667, 0.5061], ["N", 0.5, 0.5, 0.5061], ["N", 0.6667, 0.8333, 0.5061], ["N", 0.5, 0.0, 0.5061], ["N", 0.6667, 0.3333, 0.5061], ["N", 0.8333, 0.6667, 0.5061], ["N", 0.8333, 0.1667, 0.5061], ["Ga", 0.0, 0.5, 0.4662], ["Ga", 0.1667, 0.8333, 0.4662], ["Ga", 0.0, 0.0, 0.4662], ["Ga", 0.1667, 0.3333, 0.4662], ["Ga", 0.3333, 0.6667, 0.4662], ["Ga", 0.3333, 0.1667, 0.4662], ["Ga", 0.5, 0.5, 0.4662], ["Ga", 0.6667, 0.8333, 0.4662], ["Ga", 0.5, 0.0, 0.4662], ["Ga", 0.6667, 0.3333, 0.4662], ["Ga", 0.8333, 0.6667, 0.4662], ["Ga", 0.8333, 0.1667, 0.4662], ["N", 0.1667, 0.6667, 0.4532], ["N", 0.3333, 1.0, 0.4532], ["N", 0.1667, 0.1667, 0.4532], ["N", 0.3333, 0.5, 0.4532], ["N", 0.5, 0.8333, 0.4532], ["N", 0.5, 0.3333, 0.4532], ["N", 0.6667, 0.6667, 0.4532], ["N", 0.8333, 1.0, 0.4532], ["N", 0.6667, 0.1667, 0.4532], ["N", 0.8333, 0.5, 0.4532], ["N", 0.0, 0.8333, 0.4532], ["N", 1.0, 0.3333, 0.4532], ["Ga", 0.1667, 0.6667, 0.4133], ["Ga", 0.3333, 1.0, 0.4133], ["Ga", 0.1667, 0.1667, 0.4133], ["Ga", 0.3333, 0.5, 0.4133], ["Ga", 0.5, 0.8333, 0.4133], ["Ga", 0.5, 0.3333, 0.4133], ["Ga", 0.6667, 0.6667, 0.4133], ["Ga", 0.8333, 1.0, 0.4133], ["Ga", 0.6667, 0.1667, 0.4133], ["Ga", 0.8333, 0.5, 0.4133], ["Ga", 0.0, 0.8333, 0.4133], ["Ga", 1.0, 0.3333, 0.4133], ["N", 0.0, 0.5, 0.4002], ["N", 0.1667, 0.8333, 0.4002], ["N", 0.0, 0.0, 0.4002], ["N", 0.1667, 0.3333, 0.4002], ["N", 0.3333, 0.6667, 0.4002], ["N", 0.3333, 0.1667, 0.4002], ["N", 0.5, 0.5, 0.4002], ["N", 0.6667, 0.8333, 0.4002], ["N", 0.5, 0.0, 0.4002], ["N", 0.6667, 0.3333, 0.4002], ["N", 0.8333, 0.6667, 0.4002], ["N", 0.8333, 0.1667, 0.4002], ["Ga", 0.0, 0.5, 0.3603], ["Ga", 0.1667, 0.8333, 0.3603], ["Ga", 0.0, 0.0, 0.3603], ["Ga", 0.1667, 0.3333, 0.3603], ["Ga", 0.3333, 0.6667, 0.3603], ["Ga", 0.3333, 0.1667, 0.3603], ["Ga", 0.5, 0.5, 0.3603], ["Ga", 0.6667, 0.8333, 0.3603], ["Ga", 0.5, 0.0, 0.3603], ["Ga", 0.6667, 0.3333, 0.3603], ["Ga", 0.8333, 0.6667, 0.3603], ["Ga", 0.8333, 0.1667, 0.3603], ["N", 0.1667, 0.6667, 0.3472], ["N", 0.3333, 1.0, 0.3472], ["N", 0.1667, 0.1667, 0.3472], ["N", 0.3333, 0.5, 0.3472], ["N", 0.5, 0.8333, 0.3472], ["N", 0.5, 0.3333, 0.3472], ["N", 0.6667, 0.6667, 0.3472], ["N", 0.8333, 1.0, 0.3472], ["N", 0.6667, 0.1667, 0.3472], ["N", 0.8333, 0.5, 0.3472], ["N", 0.0, 0.8333, 0.3472], ["N", 1.0, 0.3333, 0.3472], ["H", 0.3333, 1.0, 0.3264], ["H", 0.1667, 0.1667, 0.3264], ["H", 0.3333, 0.5, 0.3264], ["H", 0.5, 0.8333, 0.3264], ["H", 0.6667, 0.6667, 0.3264], ["H", 0.6667, 0.1667, 0.3264], ["H", 0.8333, 0.5, 0.3264], ["H", 0.0, 0.8333, 0.3264], ["H", 1.0, 0.3333, 0.3264], ["Ga", 0.0062, 0.5001, 0.9996], ["Ga", 0.167, 0.8304, 0.9985], ["Ga", 0.0027, 0.0208, 0.0022], ["Ga", 0.1541, 0.3161, 0.0012], ["Ga", 0.3373, 0.665, 0.9971], ["Ga", 0.3325, 0.1602, 0.9999], ["Ga", 0.4934, 0.4887, 0.0], ["Ga", 0.6651, 0.8326, 0.0028], ["Ga", 0.5116, 0.0019, 0.9995], ["Ga", 0.6722, 0.3328, 0.9979], ["Ga", 0.8315, 0.6778, 0.0005], ["Ga", 0.8541, 0.1677, 0.9998], ["N", 0.171, 0.6671, 0.0121], ["N", 0.3383, 0.9957, 0.0119], ["N", 0.1765, 0.1676, 0.016], ["N", 0.3261, 0.4918, 0.0114], ["N", 0.4979, 0.8311, 0.0137], ["N", 0.5035, 0.3266, 0.0124], ["N", 0.6584, 0.66, 0.0139], ["N", 0.8293, 0.9961, 0.0156], ["N", 0.681, 0.1712, 0.0116], ["N", 0.8371, 0.5066, 0.0108], ["N", 0.0045, 0.8449, 0.0118], ["N", 0.0024, 0.3383, 0.0152], ["Ga", 0.1679, 0.6668, 0.0521], ["Ga", 0.3339, 0.9991, 0.0521], ["Ga", 0.1686, 0.1673, 0.0544], ["Ga", 0.3318, 0.4993, 0.052], ["Ga", 0.4988, 0.8329, 0.0531], ["Ga", 0.5005, 0.3321, 0.0524], ["Ga", 0.6653, 0.6655, 0.0534], ["Ga", 0.8325, 0.9997, 0.0545], ["Ga", 0.6691, 0.1677, 0.052], ["Ga", 0.8337, 0.5004, 0.0518], ["Ga", 0.0016, 0.8356, 0.0523], ["Ga", 0.0001, 0.3343, 0.0539], ["N", 0.0, 0.5, 0.066], ["N", 0.1667, 0.8333, 0.066], ["N", 0.0, 0.0, 0.066], ["N", 0.1667, 0.3333, 0.066], ["N", 0.3333, 0.6667, 0.066], ["N", 0.3333, 0.1667, 0.066], ["N", 0.5, 0.5, 0.066], ["N", 0.6667, 0.8333, 0.066], ["N", 0.5, 0.0, 0.066], ["N", 0.6667, 0.3333, 0.066], ["N", 0.8333, 0.6667, 0.066], ["N", 0.8333, 0.1667, 0.066], ["Ga", 0.0, 0.5, 0.1059], ["Ga", 0.1667, 0.8333, 0.1059], ["Ga", 0.0, 0.0, 0.1059], ["Ga", 0.1667, 0.3333, 0.1059], ["Ga", 0.3333, 0.6667, 0.1059], ["Ga", 0.3333, 0.1667, 0.1059], ["Ga", 0.5, 0.5, 0.1059], ["Ga", 0.6667, 0.8333, 0.1059], ["Ga", 0.5, 0.0, 0.1059], ["Ga", 0.6667, 0.3333, 0.1059], ["Ga", 0.8333, 0.6667, 0.1059], ["Ga", 0.8333, 0.1667, 0.1059], ["N", 0.1667, 0.6667, 0.119], ["N", 0.3333, 1.0, 0.119], ["N", 0.1667, 0.1667, 0.119], ["N", 0.3333, 0.5, 0.119], ["N", 0.5, 0.8333, 0.119], ["N", 0.5, 0.3333, 0.119], ["N", 0.6667, 0.6667, 0.119], ["N", 0.8333, 1.0, 0.119], ["N", 0.6667, 0.1667, 0.119], ["N", 0.8333, 0.5, 0.119], ["N", 0.0, 0.8333, 0.119], ["N", 1.0, 0.3333, 0.119], ["Ga", 0.1667, 0.6667, 0.1589], ["Ga", 0.3333, 1.0, 0.1589], ["Ga", 0.1667, 0.1667, 0.1589], ["Ga", 0.3333, 0.5, 0.1589], ["Ga", 0.5, 0.8333, 0.1589], ["Ga", 0.5, 0.3333, 0.1589], ["Ga", 0.6667, 0.6667, 0.1589], ["Ga", 0.8333, 1.0, 0.1589], ["Ga", 0.6667, 0.1667, 0.1589], ["Ga", 0.8333, 0.5, 0.1589], ["Ga", 0.0, 0.8333, 0.1589], ["Ga", 1.0, 0.3333, 0.1589], ["N", 0.0, 0.5, 0.1719], ["N", 0.1667, 0.8333, 0.1719], ["N", 0.0, 0.0, 0.1719], ["N", 0.1667, 0.3333, 0.1719], ["N", 0.3333, 0.6667, 0.1719], ["N", 0.3333, 0.1667, 0.1719], ["N", 0.5, 0.5, 0.1719], ["N", 0.6667, 0.8333, 0.1719], ["N", 0.5, 0.0, 0.1719], ["N", 0.6667, 0.3333, 0.1719], ["N", 0.8333, 0.6667, 0.1719], ["N", 0.8333, 0.1667, 0.1719], ["Ga", 0.0, 0.5, 0.2118], ["Ga", 0.1667, 0.8333, 0.2118], ["Ga", 0.0, 0.0, 0.2118], ["Ga", 0.1667, 0.3333, 0.2118], ["Ga", 0.3333, 0.6667, 0.2118], ["Ga", 0.3333, 0.1667, 0.2118], ["Ga", 0.5, 0.5, 0.2118], ["Ga", 0.6667, 0.8333, 0.2118], ["Ga", 0.5, 0.0, 0.2118], ["Ga", 0.6667, 0.3333, 0.2118], ["Ga", 0.8333, 0.6667, 0.2118], ["Ga", 0.8333, 0.1667, 0.2118], ["N", 0.1667, 0.6667, 0.2249], ["N", 0.3333, 1.0, 0.2249], ["N", 0.1667, 0.1667, 0.2249], ["N", 0.3333, 0.5, 0.2249], ["N", 0.5, 0.8333, 0.2249], ["N", 0.5, 0.3333, 0.2249], ["N", 0.6667, 0.6667, 0.2249], ["N", 0.8333, 1.0, 0.2249], ["N", 0.6667, 0.1667, 0.2249], ["N", 0.8333, 0.5, 0.2249], ["N", 0.0, 0.8333, 0.2249], ["N", 1.0, 0.3333, 0.2249], ["H", 0.3333, 1.0, 0.2457], ["H", 0.1667, 0.1667, 0.2457], ["H", 0.3333, 0.5, 0.2457], ["H", 0.5, 0.8333, 0.2457], ["H", 0.6667, 0.6667, 0.2457], ["H", 0.6667, 0.1667, 0.2457], ["H", 0.8333, 0.5, 0.2457], ["H", 0.0, 0.8333, 0.2457], ["H", 1.0, 0.3333, 0.2457], ["O", 0.5321, 0.1183, 0.9093], ["Mg", 0.6725, 0.1588, 0.9392], ["Mg", 0.3345, 0.387, 0.8054], ["La", 0.3093, 0.9132, 0.8031], ["La", 0.3391, 0.0117, 0.6413], ["La", 0.6094, 0.377, 0.6284], ["O", 0.2926, 0.4929, 0.8355], ["O", 0.9577, 0.6076, 0.6704], ["La", 0.5797, 0.6944, 0.812], ["La", 0.1194, 0.37, 0.7457], ["La", 0.0496, 0.6158, 0.628], ["O", 0.5811, 0.1883, 0.6584], ["O", 0.3752, 0.6847, 0.9603], ["O", 0.8465, 0.2177, 0.9176], ["N", 0.7861, 0.2987, 0.6019], ["Mg", 0.7293, 0.5245, 0.8803], ["O", 0.8423, 0.139, 0.6766], ["O", 0.8223, 0.6653, 0.7437], ["N", 0.5489, 0.4818, 0.795], ["La", 0.4411, 0.4777, 0.6939], ["La", 0.0575, 0.7483, 0.8819], ["N", 0.0081, 0.1665, 0.9735], ["N", 0.6595, 0.8737, 0.6138], ["La", 0.5998, 0.9163, 0.6932], ["La", 0.43, 0.4541, 0.8719], ["La", 0.2541, 0.4258, 0.632], ["O", 0.9731, 0.0371, 0.8459], ["O", 0.4849, 0.4689, 0.9628], ["O", 0.7059, 0.2795, 0.7195], ["O", 0.8369, 0.6805, 0.8538], ["N", 0.4147, 0.9054, 0.7269], ["O", 0.1411, 0.8804, 0.8397], ["La", 0.9334, 0.7117, 0.8127], ["La", 0.4721, 0.833, 0.8658], ["La", 0.063, 0.9501, 0.9421], ["O", 0.4893, 0.9963, 0.6094], ["O", 0.4537, 0.3048, 0.7209], ["N", 0.4041, 0.8495, 0.6627], ["La", 0.903, 0.3804, 0.6871], ["La", 0.353, 0.0954, 0.8719], ["O", 0.3004, 0.142, 0.9628], ["O", 0.4587, 0.1099, 0.7767], ["O", 0.0334, 0.5048, 0.7233], ["N", 0.8985, 0.2736, 0.8366], ["N", 0.0829, 0.9208, 0.7821], ["La", 0.7177, 0.7335, 0.6367], ["Mg", 0.2272, 0.578, 0.808], ["O", 0.7388, 0.3503, 0.7834], ["O", 0.0903, 0.2742, 0.606], ["La", 0.0598, 0.3305, 0.9355], ["O", 0.2169, 0.9791, 0.9089], ["O", 0.4607, 0.0316, 0.8402], ["O", 0.9124, 0.2189, 0.7702], ["Mg", 0.5724, 0.2782, 0.6932], ["La", 0.0972, 0.2793, 0.8549], ["O", 0.4067, 0.7632, 0.8037], ["La", 0.877, 0.7286, 0.6951], ["O", 0.9054, 0.8949, 0.6625], ["O", 0.5473, 0.0093, 0.9629], ["N", 0.1106, 0.8992, 0.7051], ["La", 0.0501, 0.0987, 0.6833], ["La", 0.6708, 0.1369, 0.7561], ["Mg", 0.1185, 0.0354, 0.8222], ["O", 0.2739, 0.482, 0.7786], ["La", 0.5475, 0.2821, 0.8176], ["O", 0.1107, 0.4844, 0.6588], ["O", 0.2927, 0.6416, 0.6094], ["O", 0.702, 0.0016, 0.8612], ["La", 0.6405, 0.4426, 0.7545], ["La", 0.8704, 0.5593, 0.9409], ["Mg", 0.9115, 0.3696, 0.8005], ["O", 0.6738, 0.3277, 0.9588], ["O", 0.6289, 0.4571, 0.6727], ["O", 0.6856, 0.9214, 0.7396], ["La", 0.9052, 0.9772, 0.7616], ["O", 0.1451, 0.8083, 0.9607], ["N", 0.9136, 0.7952, 0.91], ["O", 0.8203, 0.6151, 0.6107], ["O", 0.5636, 0.8128, 0.9077], ["O", 0.3348, 0.5802, 0.7194], ["O", 0.0069, 0.4748, 0.962], ["O", 0.5034, 0.5127, 0.6133], ["O", 0.3801, 0.1962, 0.6117], ["La", 0.7212, 0.1065, 0.6328], ["O", 0.8788, 0.5001, 0.8961], ["O", 0.8188, 0.7097, 0.9641], ["N", 0.5694, 0.3365, 0.8654], ["O", 0.7718, 0.9076, 0.801], ["La", 0.2263, 0.7243, 0.6956], ["O", 0.5755, 0.6845, 0.857], ["La", 0.5924, 0.689, 0.9414], ["La", 0.4691, 0.2942, 0.9346], ["La", 0.2687, 0.0538, 0.7384], ["Mg", 0.821, 0.0619, 0.8284], ["O", 0.0918, 0.1531, 0.7308], ["La", 0.0506, 0.6898, 0.7538], ["Mg", 0.4502, 0.8095, 0.6245], ["O", 0.2153, 0.3299, 0.8994], ["O", 0.1688, 0.8416, 0.6112], ["O", 0.5978, 0.5269, 0.9095], ["O", 0.2625, 0.2948, 0.6694], ["O", 0.277, 0.7706, 0.8906], ["N", 0.2913, 0.2234, 0.8317], ["La", 0.3604, 0.8648, 0.9342], ["La", 0.7962, 0.8571, 0.8781], ["N", 0.0567, 0.5973, 0.7978], ["La", 0.4429, 0.7367, 0.7537], ["La", 0.7403, 0.2334, 0.8758], ["N", 0.2908, 0.8269, 0.7439], ["O", 0.6137, 0.7161, 0.6817]]}, "definitions": "The barrier for holes is the channel's valence edge less the insulator's, and that for electrons is the insulator's conduction edge less the channel's. By our own rule, the glass's valence edge passes over one filled level for every 20 anions, which in oxides usually puts it 0.2 to 0.7 eV under the highest, and with nitrogen can put it further. Its conduction edge passes over up to as many empty levels that are spread over fewer than ten atoms.", "run_times": ["r²SCAN and HSE06 on the channel's crystal (4 atoms): 11 s on 16 vCPUs (Intel Xeon).", "melt, quench and vibrations of the glass with PET-MAD, 6 runs (91 atoms): 867 to 961 s each on 4 vCPUs (Intel Xeon).", "r²SCAN relaxation of the glass in the DFT code, 6 runs (91 atoms): 264 to 582 s each on 16 vCPUs (Intel Xeon).", "levels of the glass in the DFT code, once with HSE06 and twice with dielectric-dependent PBE0, 6 runs (91 atoms): 442 to 531 s each on 16 vCPUs (Intel Xeon).", "melt and quench of the insulator on the channel with PET-MAD, 10 runs (278 atoms): 821 to 1,419 s each on 16 vCPUs (AMD EPYC, Intel Xeon).", "r²SCAN relaxation of the stack in the DFT code, 10 runs (368 atoms): 492 to 2,160 s each on 16 vCPUs (Intel Xeon)."]}